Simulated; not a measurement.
{"material": "amorphous SiO₂/largely crystalline HfO₂ with an oxide layer of Dy, at 10.9×10¹⁴ cations/cm²", "family": "thinner and thicker dipole layers between amorphous silica and largely crystalline hafnia", "design": {"dopant": "Dy", "codopant": null, "share": 50, "cations": 12}, "added_cations_1e14_per_cm2": {"Dy": 10.88}, "method": "Learned potentials made this structure. NEP89 quenched the two films, and PET-MAD relaxed them, and then, with every mass set to 25 u, melted the middle of the stack at 5000 K, held it at 3200 K for 4.5 ps, cooled it to 1400 K in 9 ps and then to 100 K, and relaxed it. r²SCAN in our DFT code at 500 eV (PAW, Γ point, dipole correction) then relaxed it for up to 12 steps, towards 0.12 eV/Å. Atoms tagged 0 stayed where the potentials put them, and those tagged 2 moved as one body. The undoped stacks' and crystalline oxides' values were calculated beforehand in our DFT code, with the same PAW files. A threshold shift is the vacuum step of a blank, which is the same stack with a layer of HfO₂, less this stack's. The learned potential is poor for open 4f shells, so it melted Y in place of Dy, and only the DFT relaxation tells the two apart. There Dy is trivalent, with its 4f electrons held in the core, so their levels are left out of the gap. The blank's layer has as many cations as this one. What HSE06 adds to the blank is taken from a blank with eight. No cell was tested for whether bonds still join the silica to the hafnia.", "check_against_measurements": "At this dose the method failed its check. With La, Al and Y, mean shifts from the blank were 0.37 V off, where predicting no shift gives 0.29, though the three came out in the measured order. From the stack with no layer, which wasn't the check's zero, they were 0.20 V off. The measured values were interpolated or scaled from other doses, and the other elements and quantities are unchecked at this one. Measured with Dy alone, in other stacks: about −0.25 V from a 1 nm cap, of which an unknown share reached the interface (Van Elshocht et al., Journal of Vacuum Science and Technology B 27, 209, 2009).", "limits": "There is no silicon channel, gate metal or fixed charge, and the layer was put at the interface by hand. The potentials have no explicit long-range electrostatics. PET-MAD's energies favour large dipoles more than r²SCAN's do, so it probably exaggerates differences between layers. The slab's free faces can set its gap. The melt's height is fixed by an assumed volume for each oxide, which the added thickness mostly repeats.", "note": "This is one small glass. Its step scatters from glass to glass by 0.6 to 1.2 V, depending on the layer, so only the mean of many is a prediction. A state's shares are as our DFT code divides it among the atoms, and another division would give other shares.", "caution": "Some of these results are doubtful; see the notes after them.", "zero_of_the_shifts": "The blank only adds HfO₂ to HfO₂, which should shift nothing, yet its vacuum step lies 0.41 ± 0.05 V from that of the stack with no layer, for an unknown cause. So the zero of these shifts is unsure by about that much, and those from the blank were mostly more negative than the measured ones.", "threshold_shift_of_all_cells_V": {"mean": -0.648, "standard_error": 0.07, "cells": 127, "mean_from_the_stack_with_no_layer": -0.243}, "r2SCAN": {"vacuum_step_hafnia_less_silica_eV": -1.359, "slab_gap_eV": 3.568, "highest_filled_state_shares": {"O": 0.95, "Si": 0.02, "Hf": 0.0, "Dy": 0.03}, "lowest_empty_state_shares": {"O": 0.44, "Si": 0.0, "Hf": 0.47, "Dy": 0.09}, "threshold_shift_V": -0.623, "largest_force_left_eV_per_angstrom": 0.067, "dopants": {"Dy": {"effective_coordination_number": 5.53, "oxygen_bond_angstrom": 2.288, "share_of_its_oxygens_on_Si": 0.45, "share_of_its_oxygens_on_Hf": 0.57}}, "Si_O_Si_bridges": 39, "oxygens_on_one_Si": 17, "O_O_bonds": 0}, "structure_from_the_learned_potentials": {"cell_angstrom": [10.5, 10.5, 31.0], "elements": "O O O O Si O Si O O O O O Si O O Si Si Si O Si Si O O O Si O Si O O Si O O O Si O O O O O Si Si O O Si O O O O O Si Si O O O O O O Si Si O Si O O O Si Si O O Si O O Si O O Hf Hf O O O O O O O O O Hf Hf O Hf O Hf Hf Hf Hf O O Hf O Hf O O O O O O O O Hf Hf O Hf Hf Hf O O O Hf O O O O O O Hf O Hf O O O O O O Hf Hf O O O Hf O O O O Hf Hf O O O O Dy Dy O Dy O Dy O O Dy O O Dy Dy O Dy O O O O Dy O Dy O O Dy Dy", "tags": "101100001101111010111001000011101101111100010001011101000000111001010010112112121122211212111222212212111212222211222221211211111212212111122212111111111111111111111111111111", "positions_angstrom": [[2.769, 7.598, 10.718], [8.443, 6.073, 8.013], [5.53, 3.326, 14.647], [5.277, 10.389, 12.008], [9.724, 2.888, 8.494], [2.887, 0.908, 8.199], [4.263, 3.494, 7.166], [10.034, 6.24, 6.003], [0.762, 9.581, 10.225], [0.315, 1.321, 11.5], [4.219, 4.968, 6.5], [9.904, 6.446, 10.374], [3.617, 1.716, 9.375], [1.88, 8.83, 15.01], [0.286, 0.211, 19.653], [7.697, 0.242, 6.024], [10.482, 2.653, 12.324], [8.454, 5.959, 6.38], [6.841, 1.777, 11.306], [0.349, 5.089, 10.281], [0.503, 8.048, 14.6], [3.634, 6.554, 8.361], [2.22, 6.694, 6.197], [8.953, 2.185, 9.764], [1.938, 1.7, 7.112], [7.77, 4.581, 5.789], [6.352, 8.117, 6.283], [4.83, 7.526, 6.139], [7.261, 7.006, 10.299], [6.023, 0.53, 10.757], [0.371, 4.161, 11.67], [3.028, 2.708, 6.41], [8.906, 8.526, 9.092], [8.554, 6.724, 9.492], [8.655, 2.882, 7.307], [7.503, 4.299, 10.814], [7.334, 9.297, 13.296], [0.928, 7.037, 13.4], [2.652, 1.326, 10.624], [8.011, 2.824, 10.971], [7.491, 9.409, 8.667], [9.236, 10.458, 5.58], [0.541, 7.594, 8.098], [1.504, 0.256, 11.183], [6.641, 9.567, 5.551], [3.904, 3.24, 8.759], [10.012, 4.357, 9.129], [5.291, 7.797, 12.265], [6.643, 8.289, 7.866], [3.214, 6.273, 9.938], [8.43, 9.728, 14.415], [2.066, 10.103, 12.542], [7.672, 0.173, 7.658], [10.288, 7.237, 19.166], [0.144, 10.117, 7.865], [0.609, 8.67, 5.696], [5.844, 3.1, 6.995], [0.024, 8.908, 8.946], [0.727, 7.261, 6.497], [7.322, 1.73, 5.472], [8.697, 7.775, 19.103], [8.101, 9.007, 15.833], [1.848, 5.329, 9.847], [1.306, 0.767, 5.94], [0.179, 10.134, 6.235], [5.732, 9.153, 12.981], [0.671, 2.4, 7.913], [7.854, 6.861, 18.075], [3.73, 6.478, 6.764], [7.495, 7.1, 5.738], [5.049, 1.04, 9.598], [7.357, 3.101, 6.378], [10.272, 5.416, 21.876], [9.204, 4.098, 19.384], [7.404, 7.142, 25.1], [9.311, 3.743, 21.236], [0.747, 0.788, 16.755], [8.551, 1.892, 25.528], [9.072, 4.864, 14.625], [8.878, 3.643, 23.715], [7.662, 5.022, 21.613], [2.982, 2.149, 18.173], [3.301, 5.388, 25.526], [0.904, 3.639, 23.522], [0.865, 8.891, 25.481], [1.05, 0.282, 21.437], [4.957, 10.497, 21.045], [8.553, 8.89, 25.528], [6.17, 3.558, 21.397], [6.152, 3.644, 23.516], [1.239, 2.983, 17.051], [8.016, 3.299, 17.96], [0.228, 7.241, 21.218], [7.404, 3.642, 25.102], [3.307, 8.895, 25.524], [6.111, 8.893, 25.469], [4.743, 8.894, 23.995], [2.572, 2.537, 15.573], [9.995, 8.892, 24.006], [3.306, 1.892, 25.524], [8.299, 1.464, 18.825], [3.623, 3.642, 23.707], [2.836, 0.439, 20.772], [1.521, 4.295, 18.699], [6.884, 10.252, 20.789], [3.627, 7.143, 23.715], [10.407, 7.192, 15.854], [4.743, 1.894, 23.995], [7.407, 0.141, 25.101], [0.862, 1.894, 25.483], [9.994, 1.893, 24.007], [2.156, 3.641, 25.105], [3.801, 7.822, 19.784], [6.551, 5.871, 14.085], [8.876, 7.145, 23.71], [6.106, 5.393, 25.472], [2.156, 7.142, 25.106], [6.153, 7.141, 23.514], [0.906, 7.145, 23.521], [5.798, 7.1, 19.775], [3.626, 0.145, 23.708], [5.077, 5.34, 21.814], [4.434, 9.694, 19.267], [2.161, 0.142, 25.107], [8.659, 9.37, 18.829], [8.632, 0.434, 20.38], [7.218, 4.771, 16.787], [10.296, 9.118, 21.838], [6.029, 4.001, 19.371], [0.859, 5.396, 25.473], [2.089, 7.431, 20.728], [8.549, 5.395, 25.525], [4.74, 5.392, 23.997], [6.638, 6.752, 21.53], [6.11, 1.895, 25.468], [4.705, 8.657, 21.78], [10.204, 1.817, 21.742], [5.888, 5.801, 18.126], [6.975, 2.003, 16.677], [8.879, 0.142, 23.716], [0.905, 0.141, 23.526], [6.154, 0.141, 23.515], [5.018, 5.257, 15.173], [9.99, 5.395, 24.001], [2.633, 8.233, 18.009], [3.558, 0.098, 16.373], [4.899, 2.009, 21.718], [3.555, 6.394, 14.513], [2.358, 0.034, 18.333], [1.327, 6.326, 17.776], [4.715, 9.27, 14.22], [3.9, 8.445, 16.014], [5.516, 6.886, 16.484], [7.796, 3.033, 14.736], [6.991, 9.925, 10.073], [8.388, 7.5, 20.713], [3.547, 3.92, 19.208], [9.948, 9.181, 14.031], [8.848, 2.72, 12.42], [8.967, 0.405, 17.004], [0.62, 4.972, 14.205], [4.592, 4.32, 17.107], [3.011, 7.954, 12.774], [3.796, 6.051, 18.775], [8.564, 0.812, 14.728], [0.65, 2.653, 13.769], [9.588, 2.874, 16.816], [1.842, 0.647, 14.773], [1.248, 4.808, 16.218], [6.175, 5.844, 11.717], [7.779, 2.368, 21.25], [4.337, 5.476, 10.76], [8.08, 6.581, 15.692], [4.638, 2.144, 16.348]]}, "structure_after_r2SCAN": {"cell_angstrom": [10.5, 10.5, 31.0], "elements": "O O O O Si O Si O O O O O Si O O Si Si Si O Si Si O O O Si O Si O O Si O O O Si O O O O O Si Si O O Si O O O O O Si Si O O O O O O Si Si O Si O O O Si Si O O Si O O Si O O Hf Hf O O O O O O O O O Hf Hf O Hf O Hf Hf Hf Hf O O Hf O Hf O O O O O O O O Hf Hf O Hf Hf Hf O O O Hf O O O O O O Hf O Hf O O O O O O Hf Hf O O O Hf O O O O Hf Hf O O O O Dy Dy O Dy O Dy O O Dy O O Dy Dy O Dy O O O O Dy O Dy O O Dy Dy", "tags": "101100001101111010111001000011101101111100010001011101000000111001010010112112121122211212111222212212111212222211222221211211111212212111122212111111111111111111111111111111", "positions_angstrom": [[2.721, 7.64, 10.642], [8.443, 6.073, 8.013], [5.506, 3.313, 14.535], [5.27, 10.415, 11.97], [9.724, 2.888, 8.494], [2.887, 0.908, 8.199], [4.263, 3.494, 7.166], [10.034, 6.24, 6.003], [0.744, 9.601, 10.22], [0.312, 1.331, 11.498], [4.219, 4.968, 6.5], [9.887, 6.451, 10.375], [3.618, 1.717, 9.368], [1.842, 8.781, 14.918], [0.269, 0.196, 19.502], [7.697, 0.242, 6.024], [10.45, 2.659, 12.314], [8.454, 5.959, 6.38], [6.795, 1.829, 11.262], [0.334, 5.101, 10.278], [0.471, 8.021, 14.458], [3.634, 6.554, 8.361], [2.22, 6.694, 6.197], [8.948, 2.175, 9.749], [1.938, 1.7, 7.112], [7.77, 4.581, 5.789], [6.352, 8.117, 6.283], [4.83, 7.526, 6.139], [7.25, 7.031, 10.286], [6.025, 0.548, 10.723], [0.354, 4.165, 11.659], [3.028, 2.708, 6.41], [8.906, 8.525, 9.075], [8.541, 6.725, 9.49], [8.655, 2.882, 7.307], [7.505, 4.325, 10.734], [7.314, 9.247, 13.196], [0.913, 7.034, 13.242], [2.647, 1.347, 10.615], [7.99, 2.844, 10.922], [7.491, 9.409, 8.667], [9.236, 10.458, 5.58], [0.541, 7.594, 8.098], [1.499, 0.271, 11.164], [6.641, 9.567, 5.551], [3.904, 3.24, 8.759], [10.012, 4.357, 9.129], [5.244, 7.814, 12.146], [6.643, 8.289, 7.866], [3.178, 6.292, 9.92], [8.415, 9.7, 14.299], [2.075, 10.1, 12.504], [7.672, 0.173, 7.658], [10.289, 7.198, 18.999], [0.144, 10.117, 7.865], [0.609, 8.67, 5.696], [5.844, 3.1, 6.995], [0.024, 8.908, 8.946], [0.727, 7.261, 6.497], [7.322, 1.73, 5.472], [8.7, 7.744, 18.95], [8.108, 8.982, 15.722], [1.825, 5.341, 9.823], [1.306, 0.767, 5.94], [0.179, 10.134, 6.235], [5.709, 9.142, 12.897], [0.671, 2.4, 7.913], [7.835, 6.817, 17.95], [3.73, 6.478, 6.764], [7.495, 7.1, 5.738], [5.043, 1.018, 9.555], [7.357, 3.101, 6.378], [10.287, 5.376, 21.722], [9.2, 4.043, 19.234], [7.422, 7.106, 24.948], [9.31, 3.714, 21.084], [0.726, 0.765, 16.64], [8.57, 1.856, 25.375], [8.977, 4.869, 14.509], [8.896, 3.608, 23.562], [7.662, 4.988, 21.448], [2.983, 2.11, 18.022], [3.32, 5.353, 25.373], [0.922, 3.604, 23.37], [0.883, 8.856, 25.328], [1.036, 0.247, 21.281], [4.963, 10.459, 20.886], [8.571, 8.854, 25.376], [6.174, 3.519, 21.246], [6.171, 3.608, 23.363], [1.219, 2.953, 16.9], [7.979, 3.259, 17.826], [0.22, 7.202, 21.06], [7.422, 3.606, 24.949], [3.326, 8.86, 25.372], [6.13, 8.858, 25.317], [4.762, 8.858, 23.842], [2.571, 2.513, 15.451], [10.014, 8.857, 23.853], [3.325, 1.857, 25.372], [8.266, 1.428, 18.683], [3.641, 3.606, 23.555], [2.82, 0.382, 20.62], [1.515, 4.254, 18.553], [6.886, 10.188, 20.64], [3.646, 7.107, 23.562], [10.364, 7.103, 15.66], [4.761, 1.858, 23.842], [7.425, 0.105, 24.949], [0.881, 1.858, 25.33], [10.013, 1.857, 23.854], [2.175, 3.605, 24.952], [3.791, 7.794, 19.636], [6.483, 5.898, 13.983], [8.894, 7.11, 23.557], [6.125, 5.357, 25.32], [2.175, 7.106, 24.953], [6.172, 7.105, 23.361], [0.924, 7.109, 23.369], [5.778, 7.064, 19.64], [3.645, 0.109, 23.556], [5.086, 5.303, 21.668], [4.437, 9.672, 19.114], [2.18, 0.106, 24.954], [8.665, 9.335, 18.674], [8.616, 0.415, 20.235], [7.178, 4.734, 16.65], [10.303, 9.073, 21.692], [6.04, 3.956, 19.221], [0.878, 5.361, 25.321], [2.081, 7.399, 20.577], [8.568, 5.359, 25.372], [4.759, 5.356, 23.844], [6.639, 6.723, 21.376], [6.129, 1.859, 25.316], [4.711, 8.626, 21.634], [10.211, 1.792, 21.602], [5.87, 5.764, 18.004], [6.949, 1.963, 16.548], [8.898, 0.106, 23.563], [0.924, 0.105, 23.373], [6.173, 0.106, 23.363], [4.973, 5.228, 15.067], [10.009, 5.36, 23.848], [2.627, 8.212, 17.882], [3.502, 0.064, 16.239], [4.904, 1.968, 21.567], [3.514, 6.419, 14.466], [2.328, 0.007, 18.205], [1.353, 6.281, 17.652], [4.705, 9.239, 14.144], [3.864, 8.393, 15.917], [5.49, 6.848, 16.38], [7.764, 3.009, 14.645], [7.02, 9.947, 10.075], [8.393, 7.461, 20.56], [3.542, 3.872, 19.063], [9.927, 9.162, 13.895], [8.817, 2.73, 12.368], [8.952, 0.388, 16.864], [0.516, 5.013, 14.117], [4.555, 4.278, 16.991], [2.99, 7.956, 12.705], [3.761, 6.013, 18.642], [8.53, 0.785, 14.601], [0.565, 2.675, 13.777], [9.546, 2.835, 16.665], [1.84, 0.605, 14.696], [1.227, 4.777, 16.091], [6.148, 5.846, 11.675], [7.782, 2.327, 21.11], [4.266, 5.493, 10.789], [8.015, 6.573, 15.574], [4.619, 2.099, 16.222]]}, "notes_on_the_results": {"known_limit": "Where our DFT code holds a lanthanide's 4f shell in the core, it uses pslibrary's PAW files with an added f projector. That projector was set by agreement with VASP, so a repeat in VASP isn't wholly independent. "}, "run_times": ["melt and quench of 2 cells with the learned potential PET-MAD, 64 runs (174 atoms): 2,479 to 5,408 s each on 4 vCPUs (AMD EPYC, Intel Xeon).", "r²SCAN relaxation in our DFT code, 127 runs (174 atoms): 151 to 1,354 s each on 16 vCPUs (AMD EPYC, Intel Xeon).", "HSE06 single point in our DFT code, 4 runs (174 atoms): 646 to 1,273 s each on 16 vCPUs (AMD EPYC, Intel Xeon)."]}